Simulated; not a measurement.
{"material": "amorphous Si₀.₇La₀.₃O₁.₈₅ on 4H-SiC", "family": "amorphous insulators on GaN and silicon carbide", "design": {"channel": "4H-SiC", "host": "Si", "guest": "La", "share": 0.3, "nitrogen": 0}, "what": "one periodic stack of amorphous Si₀.₇La₀.₃O₁.₈₅ and 4H-SiC(0001), with two interfaces", "formula": "La10C120H24O75Si144", "method": "Quenched from the melt with the learned potential PET-MAD, and partly relaxed in r²SCAN with the channel's inner planes held. The barriers use this stack's line-up, HSE06 edges for the channel, and dielectric-dependent PBE0 edges for the vibrating glass. The channel is two mirrored halves, whose backs are capped with hydrogen and face each other across a gap.", "check_against_measurements": {"summary": "Barriers for holes were compared with 18 photoemission values from three groups, mostly of simple oxides on GaN. A change of insulator within one group's values was 0.63 eV off, against 1.03 eV for predicting no change, but among the metal oxides alone it was hardly better than predicting no change. Barriers for electrons failed the same check (1.6 eV off, no better than no change), and oxynitrides, the interface's own dipole and the other properties are unchecked.", "properties": {"barrier for holes": {"bar": "missed, with an error in a change of 0.63 eV, where 0.5 was allowed and predicting no change gives 1.03", "least_change_taken_as_resolved": "0.65 eV"}}, "failed": {"barrier for electrons": "an error in a change of 1.63 eV, against a bar of 0.50 and 1.60 for predicting no change"}}, "known_limit": "Against 12 measured cases on GaN and SiC, ten of this method's conduction edges were within about 0.8 eV, as often high as low. MgO's was about 3 eV too low, and that of an oxide of Al and Ti 1.5 eV too high. So a change in the barrier for electrons between insulators was no better than predicting none.", "caveats": ["By our own rule, a cell is partly crystallised if its cations' strongest Bragg peak is over half a perfect crystal's. Glassy ones have 0.15 to 0.4 of it, and some lie between.", "The hybrid's gaps of these glasses can miss those of real films by about 2 eV either way. Silica's is 9.9 eV against a measured 8.9 (Afanas'ev and Stesmans, 2000), and MgO's barriers on GaN are 2.3 eV for holes and 0.1 for electrons, against a measured 1.2 and 2.8 (Supardan and colleagues, 2019)."], "against_photoemission": "This very pair wasn't compared. In the check's SiO₂ on 4H-SiC, the insulator's conduction edge over the channel's valence edge is 0.13 eV above one group's measured value, and the barrier for holes is 0.88 eV above one group's measured value. This design may miss by another amount.", "quench_ps": 13.8, "partly_crystallised": false, "strongest_bragg_peak_of_the_cations": 0.182, "barriers_ev": {"electrons": 2.313, "holes": 2.453}, "r2scan_gap_at_one_k_point_ev": 2.509, "largest_force_left_ev_angstrom": 0.107, "structure_from_learned_potential": {"lattice_angstrom": [[9.228, 5.328, 0.0], [-9.228, 5.328, 0.0], [0.0, 0.0, 45.276]], "sites_fractional": [["Si", 0.0024, 0.5044, 0.6034], ["Si", 0.1647, 0.8358, 0.6051], ["Si", 0.9985, 0.9989, 0.6082], ["Si", 0.1665, 0.3339, 0.6044], ["Si", 0.3378, 0.6734, 0.6052], ["Si", 0.3304, 0.167, 0.6037], ["Si", 0.4977, 0.4978, 0.6051], ["Si", 0.6662, 0.8348, 0.6051], ["Si", 0.495, 0.0063, 0.6042], ["Si", 0.6703, 0.3377, 0.6032], ["Si", 0.834, 0.6677, 0.6074], ["Si", 0.8335, 0.1731, 0.6064], ["C", 0.17, 0.67, 0.5918], ["C", 0.3296, 0.0016, 0.5902], ["C", 0.163, 0.1658, 0.5913], ["C", 0.3337, 0.5032, 0.5917], ["C", 0.5017, 0.8395, 0.5915], ["C", 0.5007, 0.3341, 0.591], ["C", 0.6654, 0.6664, 0.5928], ["C", 0.8333, 0.0039, 0.5936], ["C", 0.667, 0.1685, 0.5913], ["C", 0.8356, 0.5046, 0.5905], ["C", 0.997, 0.8342, 0.592], ["C", 0.0004, 0.3347, 0.5915], ["Si", 0.1673, 0.6672, 0.5496], ["Si", 0.3322, 0.0002, 0.5491], ["Si", 0.1653, 0.1656, 0.5497], ["Si", 0.3334, 0.5007, 0.5496], ["Si", 0.5004, 0.8345, 0.5495], ["Si", 0.5002, 0.3336, 0.5492], ["Si", 0.6666, 0.6664, 0.5501], ["Si", 0.8336, 0.001, 0.5504], ["Si", 0.667, 0.1667, 0.5494], ["Si", 0.8339, 0.5016, 0.5492], ["Si", 0.9992, 0.8336, 0.5502], ["Si", 0.9998, 0.333, 0.5495], ["C", 0.1667, 0.5, 0.5359], ["C", 0.3333, 0.8333, 0.5359], ["C", 0.1667, 1.0, 0.5359], ["C", 0.3333, 0.3333, 0.5359], ["C", 0.5, 0.6667, 0.5359], ["C", 0.5, 0.1667, 0.5359], ["C", 0.6667, 0.5, 0.5359], ["C", 0.8333, 0.8333, 0.5359], ["C", 0.6667, 1.0, 0.5359], ["C", 0.8333, 0.3333, 0.5359], ["C", 0.0, 0.6667, 0.5359], ["C", 0.0, 0.1667, 0.5359], ["Si", 0.1667, 0.5, 0.494], ["Si", 0.3333, 0.8333, 0.494], ["Si", 0.1667, 1.0, 0.494], ["Si", 0.3333, 0.3333, 0.494], ["Si", 0.5, 0.6667, 0.494], ["Si", 0.5, 0.1667, 0.494], ["Si", 0.6667, 0.5, 0.494], ["Si", 0.8333, 0.8333, 0.494], ["Si", 0.6667, 1.0, 0.494], ["Si", 0.8333, 0.3333, 0.494], ["Si", 0.0, 0.6667, 0.494], ["Si", 0.0, 0.1667, 0.494], ["C", 0.1667, 0.6667, 0.4801], ["C", 0.3333, 0.0, 0.4801], ["C", 0.1667, 0.1667, 0.4801], ["C", 0.3333, 0.5, 0.4801], ["C", 0.5, 0.8333, 0.4801], ["C", 0.5, 0.3333, 0.4801], ["C", 0.6667, 0.6667, 0.4801], ["C", 0.8333, 0.0, 0.4801], ["C", 0.6667, 0.1667, 0.4801], ["C", 0.8333, 0.5, 0.4801], ["C", 0.0, 0.8333, 0.4801], ["C", 0.0, 0.3333, 0.4801], ["Si", 0.1667, 0.6667, 0.4384], ["Si", 0.3333, 0.0, 0.4384], ["Si", 0.1667, 0.1667, 0.4384], ["Si", 0.3333, 0.5, 0.4384], ["Si", 0.5, 0.8333, 0.4384], ["Si", 0.5, 0.3333, 0.4384], ["Si", 0.6667, 0.6667, 0.4384], ["Si", 0.8333, 0.0, 0.4384], ["Si", 0.6667, 0.1667, 0.4384], ["Si", 0.8333, 0.5, 0.4384], ["Si", 0.0, 0.8333, 0.4384], ["Si", 0.0, 0.3333, 0.4384], ["C", 1.0, 0.5, 0.4247], ["C", 0.1667, 0.8333, 0.4247], ["C", 0.0, 0.0, 0.4247], ["C", 0.1667, 0.3333, 0.4247], ["C", 0.3333, 0.6667, 0.4247], ["C", 0.3333, 0.1667, 0.4247], ["C", 0.5, 0.5, 0.4247], ["C", 0.6667, 0.8333, 0.4247], ["C", 0.5, 1.0, 0.4247], ["C", 0.6667, 0.3333, 0.4247], ["C", 0.8333, 0.6667, 0.4247], ["C", 0.8333, 0.1667, 0.4247], ["Si", 1.0, 0.5, 0.3828], ["Si", 0.1667, 0.8333, 0.3828], ["Si", 0.0, 0.0, 0.3828], ["Si", 0.1667, 0.3333, 0.3828], ["Si", 0.3333, 0.6667, 0.3828], ["Si", 0.3333, 0.1667, 0.3828], ["Si", 0.5, 0.5, 0.3828], ["Si", 0.6667, 0.8333, 0.3828], ["Si", 0.5, 1.0, 0.3828], ["Si", 0.6667, 0.3333, 0.3828], ["Si", 0.8333, 0.6667, 0.3828], ["Si", 0.8333, 0.1667, 0.3828], ["C", 0.1667, 0.6667, 0.3689], ["C", 0.3333, 0.0, 0.3689], ["C", 0.1667, 0.1667, 0.3689], ["C", 0.3333, 0.5, 0.3689], ["C", 0.5, 0.8333, 0.3689], ["C", 0.5, 0.3333, 0.3689], ["C", 0.6667, 0.6667, 0.3689], ["C", 0.8333, 0.0, 0.3689], ["C", 0.6667, 0.1667, 0.3689], ["C", 0.8333, 0.5, 0.3689], ["C", 0.0, 0.8333, 0.3689], ["C", 0.0, 0.3333, 0.3689], ["H", 0.1667, 0.6667, 0.3453], ["H", 0.3333, 0.0, 0.3453], ["H", 0.1667, 0.1667, 0.3453], ["H", 0.3333, 0.5, 0.3453], ["H", 0.5, 0.8333, 0.3453], ["H", 0.5, 0.3333, 0.3453], ["H", 0.6667, 0.6667, 0.3453], ["H", 0.8333, 0.0, 0.3453], ["H", 0.6667, 0.1667, 0.3453], ["H", 0.8333, 0.5, 0.3453], ["H", 0.0, 0.8333, 0.3453], ["H", 0.0, 0.3333, 0.3453], ["Si", 0.0051, 0.5053, 0.0003], ["Si", 0.1666, 0.8359, 0.0013], ["Si", 0.9955, 0.002, 0.0008], ["Si", 0.1675, 0.332, 0.0011], ["Si", 0.3304, 0.6663, 0.9994], ["Si", 0.3278, 0.16, 0.999], ["Si", 0.5036, 0.5005, 0.9994], ["Si", 0.6646, 0.8335, 0.0005], ["Si", 0.5002, 0.9999, 0.001], ["Si", 0.6695, 0.3349, 0.9994], ["Si", 0.8348, 0.6697, 0.9976], ["Si", 0.8324, 0.1732, 0.9986], ["C", 0.1681, 0.67, 0.0145], ["C", 0.334, 0.0005, 0.0145], ["C", 0.166, 0.1653, 0.0142], ["C", 0.3354, 0.5012, 0.013], ["C", 0.4973, 0.8315, 0.0137], ["C", 0.4981, 0.3302, 0.0121], ["C", 0.6678, 0.6676, 0.0134], ["C", 0.8299, 0.0038, 0.0134], ["C", 0.6665, 0.168, 0.0139], ["C", 0.8355, 0.5028, 0.013], ["C", 0.9989, 0.8357, 0.0136], ["C", 0.001, 0.3353, 0.0135], ["Si", 0.1669, 0.6673, 0.056], ["Si", 0.3335, 0.0004, 0.0559], ["Si", 0.1668, 0.1662, 0.0558], ["Si", 0.3341, 0.5006, 0.0554], ["Si", 0.4992, 0.8326, 0.0556], ["Si", 0.4995, 0.3324, 0.055], ["Si", 0.6671, 0.6667, 0.0553], ["Si", 0.8325, 0.001, 0.0555], ["Si", 0.6669, 0.1671, 0.0556], ["Si", 0.8338, 0.5008, 0.0551], ["Si", 0.9993, 0.8334, 0.0554], ["Si", 0.9996, 0.3334, 0.0555], ["C", 0.1667, 0.5, 0.0694], ["C", 0.3333, 0.8333, 0.0694], ["C", 0.1667, 1.0, 0.0694], ["C", 0.3333, 0.3333, 0.0694], ["C", 0.5, 0.6667, 0.0694], ["C", 0.5, 0.1667, 0.0694], ["C", 0.6667, 0.5, 0.0694], ["C", 0.8333, 0.8333, 0.0694], ["C", 0.6667, 1.0, 0.0694], ["C", 0.8333, 0.3333, 0.0694], ["C", 0.0, 0.6667, 0.0694], ["C", 0.0, 0.1667, 0.0694], ["Si", 0.1667, 0.5, 0.1112], ["Si", 0.3333, 0.8333, 0.1112], ["Si", 0.1667, 1.0, 0.1112], ["Si", 0.3333, 0.3333, 0.1112], ["Si", 0.5, 0.6667, 0.1112], ["Si", 0.5, 0.1667, 0.1112], ["Si", 0.6667, 0.5, 0.1112], ["Si", 0.8333, 0.8333, 0.1112], ["Si", 0.6667, 1.0, 0.1112], ["Si", 0.8333, 0.3333, 0.1112], ["Si", 0.0, 0.6667, 0.1112], ["Si", 0.0, 0.1667, 0.1112], ["C", 0.1667, 0.6667, 0.1252], ["C", 0.3333, 0.0, 0.1252], ["C", 0.1667, 0.1667, 0.1252], ["C", 0.3333, 0.5, 0.1252], ["C", 0.5, 0.8333, 0.1252], ["C", 0.5, 0.3333, 0.1252], ["C", 0.6667, 0.6667, 0.1252], ["C", 0.8333, 0.0, 0.1252], ["C", 0.6667, 0.1667, 0.1252], ["C", 0.8333, 0.5, 0.1252], ["C", 0.0, 0.8333, 0.1252], ["C", 0.0, 0.3333, 0.1252], ["Si", 0.1667, 0.6667, 0.1668], ["Si", 0.3333, 0.0, 0.1668], ["Si", 0.1667, 0.1667, 0.1668], ["Si", 0.3333, 0.5, 0.1668], ["Si", 0.5, 0.8333, 0.1668], ["Si", 0.5, 0.3333, 0.1668], ["Si", 0.6667, 0.6667, 0.1668], ["Si", 0.8333, 0.0, 0.1668], ["Si", 0.6667, 0.1667, 0.1668], ["Si", 0.8333, 0.5, 0.1668], ["Si", 0.0, 0.8333, 0.1668], ["Si", 0.0, 0.3333, 0.1668], ["C", 1.0, 0.5, 0.1806], ["C", 0.1667, 0.8333, 0.1806], ["C", 0.0, 0.0, 0.1806], ["C", 0.1667, 0.3333, 0.1806], ["C", 0.3333, 0.6667, 0.1806], ["C", 0.3333, 0.1667, 0.1806], ["C", 0.5, 0.5, 0.1806], ["C", 0.6667, 0.8333, 0.1806], ["C", 0.5, 1.0, 0.1806], ["C", 0.6667, 0.3333, 0.1806], ["C", 0.8333, 0.6667, 0.1806], ["C", 0.8333, 0.1667, 0.1806], ["Si", 1.0, 0.5, 0.2224], ["Si", 0.1667, 0.8333, 0.2224], ["Si", 0.0, 0.0, 0.2224], ["Si", 0.1667, 0.3333, 0.2224], ["Si", 0.3333, 0.6667, 0.2224], ["Si", 0.3333, 0.1667, 0.2224], ["Si", 0.5, 0.5, 0.2224], ["Si", 0.6667, 0.8333, 0.2224], ["Si", 0.5, 1.0, 0.2224], ["Si", 0.6667, 0.3333, 0.2224], ["Si", 0.8333, 0.6667, 0.2224], ["Si", 0.8333, 0.1667, 0.2224], ["C", 0.1667, 0.6667, 0.2364], ["C", 0.3333, 0.0, 0.2364], ["C", 0.1667, 0.1667, 0.2364], ["C", 0.3333, 0.5, 0.2364], ["C", 0.5, 0.8333, 0.2364], ["C", 0.5, 0.3333, 0.2364], ["C", 0.6667, 0.6667, 0.2364], ["C", 0.8333, 0.0, 0.2364], ["C", 0.6667, 0.1667, 0.2364], ["C", 0.8333, 0.5, 0.2364], ["C", 0.0, 0.8333, 0.2364], ["C", 0.0, 0.3333, 0.2364], ["H", 0.1667, 0.6667, 0.26], ["H", 0.3333, 0.0, 0.26], ["H", 0.1667, 0.1667, 0.26], ["H", 0.3333, 0.5, 0.26], ["H", 0.5, 0.8333, 0.26], ["H", 0.5, 0.3333, 0.26], ["H", 0.6667, 0.6667, 0.26], ["H", 0.8333, 0.0, 0.26], ["H", 0.6667, 0.1667, 0.26], ["H", 0.8333, 0.5, 0.26], ["H", 0.0, 0.8333, 0.26], ["H", 0.0, 0.3333, 0.26], ["O", 0.8723, 0.4025, 0.9181], ["O", 0.5582, 0.9299, 0.6793], ["O", 0.543, 0.659, 0.9183], ["O", 0.4983, 0.3697, 0.7404], ["O", 0.2645, 0.0673, 0.7878], ["O", 0.4486, 0.9517, 0.7998], ["O", 0.1734, 0.8446, 0.965], ["Si", 0.0341, 0.7324, 0.8402], ["La", 0.9594, 0.2038, 0.8204], ["O", 0.6936, 0.3436, 0.6393], ["Si", 0.4269, 0.1299, 0.851], ["Si", 0.0045, 0.3066, 0.7457], ["Si", 0.3189, 0.8721, 0.7281], ["O", 0.9838, 0.014, 0.9653], ["O", 0.0562, 0.1738, 0.9164], ["O", 0.6811, 0.4711, 0.8478], ["O", 0.5014, 0.0332, 0.858], ["O", 0.3326, 0.3135, 0.6889], ["O", 0.4728, 0.4676, 0.6418], ["O", 0.959, 0.5678, 0.8231], ["O", 0.1645, 0.6207, 0.7832], ["Si", 0.5282, 0.7415, 0.7233], ["O", 0.8887, 0.1843, 0.7228], ["Si", 0.0636, 0.5996, 0.7542], ["O", 0.5177, 0.4979, 0.9635], ["O", 0.1592, 0.6877, 0.916], ["O", 0.4538, 0.5017, 0.8651], ["Si", 0.2325, 0.9797, 0.9419], ["Si", 0.5862, 0.5398, 0.748], ["O", 0.1469, 0.4645, 0.8327], ["Si", 0.4713, 0.0221, 0.6751], ["O", 0.7075, 0.0678, 0.8206], ["O", 0.1376, 0.2783, 0.751], ["O", 0.8292, 0.1961, 0.9623], ["O", 0.0601, 0.4718, 0.7342], ["O", 0.1831, 0.332, 0.641], ["O", 0.5465, 0.8884, 0.916], ["Si", 0.1837, 0.3245, 0.9304], ["O", 0.6552, 0.8261, 0.6421], ["La", 0.8658, 0.0228, 0.6864], ["La", 0.9092, 0.631, 0.916], ["O", 0.3285, 0.1848, 0.6398], ["O", 0.9884, 0.9922, 0.6441], ["O", 0.4558, 0.2537, 0.874], ["O", 0.368, 0.0118, 0.7481], ["O", 0.6569, 0.8357, 0.9646], ["O", 0.1072, 0.127, 0.8234], ["O", 0.9156, 0.5919, 0.7626], ["Si", 0.8444, 0.3619, 0.6552], ["O", 0.4999, 0.9961, 0.9652], ["O", 0.4746, 0.0221, 0.6394], ["Si", 0.5417, 0.9576, 0.8308], ["O", 0.6843, 0.3358, 0.9635], ["O", 0.0399, 0.8467, 0.8142], ["O", 0.3655, 0.6954, 0.6417], ["Si", 0.436, 0.0893, 0.7858], ["O", 0.4314, 0.8147, 0.7329], ["La", 0.2603, 0.1791, 0.7332], ["Si", 0.5076, 0.4955, 0.9282], ["O", 0.3015, 0.1274, 0.9627], ["O", 0.8647, 0.9911, 0.7804], ["O", 0.9115, 0.2888, 0.7763], ["O", 0.0121, 0.949, 0.7109], ["Si", 0.1656, 0.0202, 0.8183], ["O", 0.8152, 0.9054, 0.9174], ["O", 0.8378, 0.4142, 0.6873], ["Si", 0.1685, 0.5883, 0.9409], ["O", 0.6958, 0.8686, 0.7265], ["O", 0.4784, 0.6075, 0.7453], ["O", 0.6185, 0.4752, 0.9064], ["O", 0.5377, 0.1727, 0.6908], ["O", 0.0911, 0.9494, 0.9219], ["Si", 0.32, 0.3216, 0.6544], ["O", 0.8319, 0.6606, 0.6434], ["O", 0.4841, 0.1992, 0.8179], ["O", 0.8389, 0.6766, 0.9623], ["La", 0.3492, 0.6334, 0.8721], ["O", 0.1641, 0.8348, 0.6404], ["Si", 0.5096, 0.7754, 0.6621], ["O", 0.3454, 0.3656, 0.9203], ["La", 0.6171, 0.4166, 0.6888], ["O", 0.3125, 0.6567, 0.9629], ["O", 0.1746, 0.4646, 0.9196], ["O", 0.1501, 0.7464, 0.7325], ["La", 0.7182, 0.4204, 0.8006], ["O", 0.6682, 0.5909, 0.7792], ["Si", 0.5089, 0.0078, 0.9295], ["Si", 0.9802, 0.0098, 0.9299], ["O", 0.966, 0.7396, 0.8699], ["O", 0.5937, 0.2015, 0.7711], ["La", 0.0202, 0.7716, 0.6781], ["O", 0.1931, 0.7327, 0.8393], ["O", 0.9911, 0.4923, 0.6396], ["O", 0.4937, 0.6732, 0.6897], ["O", 0.3548, 0.9888, 0.9194], ["La", 0.6981, 0.0466, 0.7637], ["Si", 0.1238, 0.5859, 0.8178], ["Si", 0.7674, 0.281, 0.9403], ["O", 0.1691, 0.3232, 0.9655], ["La", 0.8836, 0.8148, 0.7595], ["O", 0.0307, 0.5215, 0.9643], ["Si", 0.554, 0.4306, 0.8709], ["Si", 0.6464, 0.8253, 0.9296], ["O", 0.8381, 0.2061, 0.6439], ["O", 0.5006, 0.7981, 0.8403], ["O", 0.711, 0.616, 0.722], ["O", 0.6407, 0.1597, 0.9195], ["O", 0.3151, 0.9139, 0.6928], ["O", 0.2548, 0.018, 0.8469]]}, "structure_after_r2scan": {"lattice_angstrom": [[9.228, 5.328, 0.0], [-9.228, 5.328, 0.0], [0.0, 0.0, 45.276]], "sites_fractional": [["Si", 0.0012, 0.5021, 0.6036], ["Si", 0.1635, 0.8333, 0.6057], ["Si", 0.9982, 0.9994, 0.6076], ["Si", 0.1656, 0.3322, 0.6045], ["Si", 0.3365, 0.6705, 0.6054], ["Si", 0.3296, 0.1651, 0.6038], ["Si", 0.4961, 0.4949, 0.6056], ["Si", 0.6648, 0.8311, 0.6052], ["Si", 0.4942, 0.0034, 0.6046], ["Si", 0.6689, 0.3354, 0.6034], ["Si", 0.8338, 0.6664, 0.6078], ["Si", 0.8322, 0.171, 0.6064], ["C", 0.1689, 0.6679, 0.5919], ["C", 0.3289, 0.9995, 0.5907], ["C", 0.1632, 0.1653, 0.5909], ["C", 0.333, 0.5014, 0.5917], ["C", 0.5008, 0.8372, 0.5917], ["C", 0.5002, 0.3324, 0.5911], ["C", 0.6645, 0.6637, 0.5929], ["C", 0.8311, 0.0015, 0.5934], ["C", 0.6654, 0.1664, 0.5914], ["C", 0.8346, 0.5026, 0.5906], ["C", 0.997, 0.8333, 0.5921], ["C", 0.9996, 0.3331, 0.5915], ["Si", 0.1672, 0.6669, 0.5498], ["Si", 0.3319, 0.9998, 0.5494], ["Si", 0.1653, 0.1655, 0.5496], ["Si", 0.3334, 0.5004, 0.5498], ["Si", 0.5002, 0.8342, 0.5497], ["Si", 0.5003, 0.3334, 0.5494], ["Si", 0.6664, 0.6656, 0.5503], ["Si", 0.833, 0.0006, 0.5505], ["Si", 0.6666, 0.1662, 0.5496], ["Si", 0.8337, 0.5013, 0.5494], ["Si", 0.9993, 0.8333, 0.5504], ["Si", 0.9998, 0.3326, 0.5496], ["C", 0.1667, 0.5, 0.5359], ["C", 0.3333, 0.8333, 0.5359], ["C", 0.1667, 1.0, 0.5359], ["C", 0.3333, 0.3333, 0.5359], ["C", 0.5, 0.6667, 0.5359], ["C", 0.5, 0.1667, 0.5359], ["C", 0.6667, 0.5, 0.5359], ["C", 0.8333, 0.8333, 0.5359], ["C", 0.6667, 1.0, 0.5359], ["C", 0.8333, 0.3333, 0.5359], ["C", 0.0, 0.6667, 0.5359], ["C", 0.0, 0.1667, 0.5359], ["Si", 0.1667, 0.5, 0.494], ["Si", 0.3333, 0.8333, 0.494], ["Si", 0.1667, 1.0, 0.494], ["Si", 0.3333, 0.3333, 0.494], ["Si", 0.5, 0.6667, 0.494], ["Si", 0.5, 0.1667, 0.494], ["Si", 0.6667, 0.5, 0.494], ["Si", 0.8333, 0.8333, 0.494], ["Si", 0.6667, 1.0, 0.494], ["Si", 0.8333, 0.3333, 0.494], ["Si", 0.0, 0.6667, 0.494], ["Si", 0.0, 0.1667, 0.494], ["C", 0.1667, 0.6667, 0.4801], ["C", 0.3333, 0.0, 0.4801], ["C", 0.1667, 0.1667, 0.4801], ["C", 0.3333, 0.5, 0.4801], ["C", 0.5, 0.8333, 0.4801], ["C", 0.5, 0.3333, 0.4801], ["C", 0.6667, 0.6667, 0.4801], ["C", 0.8333, 0.0, 0.4801], ["C", 0.6667, 0.1667, 0.4801], ["C", 0.8333, 0.5, 0.4801], ["C", 0.0, 0.8333, 0.4801], ["C", 0.0, 0.3333, 0.4801], ["Si", 0.1667, 0.6667, 0.4384], ["Si", 0.3333, 0.0, 0.4384], ["Si", 0.1667, 0.1667, 0.4384], ["Si", 0.3333, 0.5, 0.4384], ["Si", 0.5, 0.8333, 0.4384], ["Si", 0.5, 0.3333, 0.4384], ["Si", 0.6667, 0.6667, 0.4384], ["Si", 0.8333, 0.0, 0.4384], ["Si", 0.6667, 0.1667, 0.4384], ["Si", 0.8333, 0.5, 0.4384], ["Si", 0.0, 0.8333, 0.4384], ["Si", 0.0, 0.3333, 0.4384], ["C", 1.0, 0.5, 0.4247], ["C", 0.1667, 0.8333, 0.4247], ["C", 0.0, 0.0, 0.4247], ["C", 0.1667, 0.3333, 0.4247], ["C", 0.3333, 0.6667, 0.4247], ["C", 0.3333, 0.1667, 0.4247], ["C", 0.5, 0.5, 0.4247], ["C", 0.6667, 0.8333, 0.4247], ["C", 0.5, 1.0, 0.4247], ["C", 0.6667, 0.3333, 0.4247], ["C", 0.8333, 0.6667, 0.4247], ["C", 0.8333, 0.1667, 0.4247], ["Si", 1.0, 0.5, 0.3828], ["Si", 0.1667, 0.8333, 0.3828], ["Si", 0.0, 0.0, 0.3828], ["Si", 0.1667, 0.3333, 0.3828], ["Si", 0.3333, 0.6667, 0.3828], ["Si", 0.3333, 0.1667, 0.3828], ["Si", 0.5, 0.5, 0.3828], ["Si", 0.6667, 0.8333, 0.3828], ["Si", 0.5, 1.0, 0.3828], ["Si", 0.6667, 0.3333, 0.3828], ["Si", 0.8333, 0.6667, 0.3828], ["Si", 0.8333, 0.1667, 0.3828], ["C", 0.1667, 0.6667, 0.3689], ["C", 0.3333, 0.0, 0.3689], ["C", 0.1667, 0.1667, 0.3689], ["C", 0.3333, 0.5, 0.3689], ["C", 0.5, 0.8333, 0.3689], ["C", 0.5, 0.3333, 0.3689], ["C", 0.6667, 0.6667, 0.3689], ["C", 0.8333, 0.0, 0.3689], ["C", 0.6667, 0.1667, 0.3689], ["C", 0.8333, 0.5, 0.3689], ["C", 0.0, 0.8333, 0.3689], ["C", 0.0, 0.3333, 0.3689], ["H", 0.1667, 0.6667, 0.3453], ["H", 0.3333, 0.0, 0.3453], ["H", 0.1667, 0.1667, 0.3453], ["H", 0.3333, 0.5, 0.3453], ["H", 0.5, 0.8333, 0.3453], ["H", 0.5, 0.3333, 0.3453], ["H", 0.6667, 0.6667, 0.3453], ["H", 0.8333, 0.0, 0.3453], ["H", 0.6667, 0.1667, 0.3453], ["H", 0.8333, 0.5, 0.3453], ["H", 0.0, 0.8333, 0.3453], ["H", 0.0, 0.3333, 0.3453], ["Si", 0.0064, 0.5035, 0.0004], ["Si", 0.1676, 0.8344, 0.0015], ["Si", 0.9963, 0.0001, 0.0009], ["Si", 0.1686, 0.3307, 0.0012], ["Si", 0.3316, 0.6648, 0.9998], ["Si", 0.3285, 0.1582, 0.9991], ["Si", 0.5042, 0.4985, 0.9993], ["Si", 0.6653, 0.8312, 0.0005], ["Si", 0.5011, 0.998, 0.0011], ["Si", 0.6702, 0.3325, 0.9994], ["Si", 0.8356, 0.6679, 0.9976], ["Si", 0.8332, 0.1707, 0.9991], ["C", 0.1689, 0.6687, 0.0147], ["C", 0.3352, 0.9992, 0.0145], ["C", 0.1666, 0.164, 0.0142], ["C", 0.3363, 0.4996, 0.0131], ["C", 0.4987, 0.8302, 0.0138], ["C", 0.499, 0.3288, 0.012], ["C", 0.6681, 0.6657, 0.0133], ["C", 0.8305, 0.0014, 0.0135], ["C", 0.6669, 0.1661, 0.0141], ["C", 0.8362, 0.5007, 0.0129], ["C", 0.9999, 0.8343, 0.0137], ["C", 0.0022, 0.3337, 0.0136], ["Si", 0.1671, 0.6671, 0.0559], ["Si", 0.3337, 0.0002, 0.0558], ["Si", 0.1669, 0.1659, 0.0557], ["Si", 0.3344, 0.5004, 0.0553], ["Si", 0.4993, 0.8322, 0.0556], ["Si", 0.4995, 0.3319, 0.0548], ["Si", 0.6671, 0.6664, 0.0551], ["Si", 0.8324, 0.0005, 0.0554], ["Si", 0.6669, 0.1667, 0.0555], ["Si", 0.8339, 0.5004, 0.0549], ["Si", 0.9994, 0.8331, 0.0553], ["Si", 0.9999, 0.3331, 0.0554], ["C", 0.1667, 0.5, 0.0694], ["C", 0.3333, 0.8333, 0.0694], ["C", 0.1667, 1.0, 0.0694], ["C", 0.3333, 0.3333, 0.0694], ["C", 0.5, 0.6667, 0.0694], ["C", 0.5, 0.1667, 0.0694], ["C", 0.6667, 0.5, 0.0694], ["C", 0.8333, 0.8333, 0.0694], ["C", 0.6667, 1.0, 0.0694], ["C", 0.8333, 0.3333, 0.0694], ["C", 0.0, 0.6667, 0.0694], ["C", 0.0, 0.1667, 0.0694], ["Si", 0.1667, 0.5, 0.1112], ["Si", 0.3333, 0.8333, 0.1112], ["Si", 0.1667, 1.0, 0.1112], ["Si", 0.3333, 0.3333, 0.1112], ["Si", 0.5, 0.6667, 0.1112], ["Si", 0.5, 0.1667, 0.1112], ["Si", 0.6667, 0.5, 0.1112], ["Si", 0.8333, 0.8333, 0.1112], ["Si", 0.6667, 1.0, 0.1112], ["Si", 0.8333, 0.3333, 0.1112], ["Si", 0.0, 0.6667, 0.1112], ["Si", 0.0, 0.1667, 0.1112], ["C", 0.1667, 0.6667, 0.1252], ["C", 0.3333, 0.0, 0.1252], ["C", 0.1667, 0.1667, 0.1252], ["C", 0.3333, 0.5, 0.1252], ["C", 0.5, 0.8333, 0.1252], ["C", 0.5, 0.3333, 0.1252], ["C", 0.6667, 0.6667, 0.1252], ["C", 0.8333, 0.0, 0.1252], ["C", 0.6667, 0.1667, 0.1252], ["C", 0.8333, 0.5, 0.1252], ["C", 0.0, 0.8333, 0.1252], ["C", 0.0, 0.3333, 0.1252], ["Si", 0.1667, 0.6667, 0.1668], ["Si", 0.3333, 0.0, 0.1668], ["Si", 0.1667, 0.1667, 0.1668], ["Si", 0.3333, 0.5, 0.1668], ["Si", 0.5, 0.8333, 0.1668], ["Si", 0.5, 0.3333, 0.1668], ["Si", 0.6667, 0.6667, 0.1668], ["Si", 0.8333, 0.0, 0.1668], ["Si", 0.6667, 0.1667, 0.1668], ["Si", 0.8333, 0.5, 0.1668], ["Si", 0.0, 0.8333, 0.1668], ["Si", 0.0, 0.3333, 0.1668], ["C", 1.0, 0.5, 0.1806], ["C", 0.1667, 0.8333, 0.1806], ["C", 0.0, 0.0, 0.1806], ["C", 0.1667, 0.3333, 0.1806], ["C", 0.3333, 0.6667, 0.1806], ["C", 0.3333, 0.1667, 0.1806], ["C", 0.5, 0.5, 0.1806], ["C", 0.6667, 0.8333, 0.1806], ["C", 0.5, 1.0, 0.1806], ["C", 0.6667, 0.3333, 0.1806], ["C", 0.8333, 0.6667, 0.1806], ["C", 0.8333, 0.1667, 0.1806], ["Si", 1.0, 0.5, 0.2224], ["Si", 0.1667, 0.8333, 0.2224], ["Si", 0.0, 0.0, 0.2224], ["Si", 0.1667, 0.3333, 0.2224], ["Si", 0.3333, 0.6667, 0.2224], ["Si", 0.3333, 0.1667, 0.2224], ["Si", 0.5, 0.5, 0.2224], ["Si", 0.6667, 0.8333, 0.2224], ["Si", 0.5, 1.0, 0.2224], ["Si", 0.6667, 0.3333, 0.2224], ["Si", 0.8333, 0.6667, 0.2224], ["Si", 0.8333, 0.1667, 0.2224], ["C", 0.1667, 0.6667, 0.2364], ["C", 0.3333, 0.0, 0.2364], ["C", 0.1667, 0.1667, 0.2364], ["C", 0.3333, 0.5, 0.2364], ["C", 0.5, 0.8333, 0.2364], ["C", 0.5, 0.3333, 0.2364], ["C", 0.6667, 0.6667, 0.2364], ["C", 0.8333, 0.0, 0.2364], ["C", 0.6667, 0.1667, 0.2364], ["C", 0.8333, 0.5, 0.2364], ["C", 0.0, 0.8333, 0.2364], ["C", 0.0, 0.3333, 0.2364], ["H", 0.1667, 0.6667, 0.26], ["H", 0.3333, 0.0, 0.26], ["H", 0.1667, 0.1667, 0.26], ["H", 0.3333, 0.5, 0.26], ["H", 0.5, 0.8333, 0.26], ["H", 0.5, 0.3333, 0.26], ["H", 0.6667, 0.6667, 0.26], ["H", 0.8333, 0.0, 0.26], ["H", 0.6667, 0.1667, 0.26], ["H", 0.8333, 0.5, 0.26], ["H", 0.0, 0.8333, 0.26], ["H", 0.0, 0.3333, 0.26], ["O", 0.8751, 0.3945, 0.9186], ["O", 0.5585, 0.9167, 0.6796], ["O", 0.5561, 0.6532, 0.9173], ["O", 0.4826, 0.3442, 0.7409], ["O", 0.2634, 0.0508, 0.7896], ["O", 0.4537, 0.9357, 0.7998], ["O", 0.1755, 0.8426, 0.9653], ["Si", 0.0405, 0.6996, 0.8401], ["La", 0.9771, 0.1794, 0.8145], ["O", 0.6923, 0.3408, 0.6397], ["Si", 0.4369, 0.1115, 0.8511], ["Si", 0.005, 0.289, 0.7444], ["Si", 0.3194, 0.8564, 0.7283], ["O", 0.9838, 0.0103, 0.9654], ["O", 0.0606, 0.1722, 0.9171], ["O", 0.6902, 0.4449, 0.8487], ["O", 0.5232, 0.0253, 0.8573], ["O", 0.3214, 0.2995, 0.6892], ["O", 0.4684, 0.462, 0.6423], ["O", 0.9667, 0.5357, 0.8228], ["O", 0.1699, 0.6003, 0.782], ["Si", 0.5241, 0.7212, 0.7238], ["O", 0.9046, 0.1673, 0.7199], ["Si", 0.0671, 0.5798, 0.7535], ["O", 0.5184, 0.4936, 0.9633], ["O", 0.1614, 0.6864, 0.917], ["O", 0.4657, 0.4827, 0.8642], ["Si", 0.2351, 0.9764, 0.942], ["Si", 0.5754, 0.5137, 0.749], ["O", 0.1604, 0.4371, 0.8295], ["Si", 0.4729, 0.0092, 0.6755], ["O", 0.7183, 0.0535, 0.8173], ["O", 0.1338, 0.2615, 0.7556], ["O", 0.8304, 0.1914, 0.9628], ["O", 0.0651, 0.4545, 0.7327], ["O", 0.1805, 0.3299, 0.641], ["O", 0.5443, 0.8774, 0.9166], ["Si", 0.1884, 0.3236, 0.9306], ["O", 0.6517, 0.8137, 0.6421], ["La", 0.8656, 0.9925, 0.6855], ["La", 0.9141, 0.6237, 0.9169], ["O", 0.3264, 0.1816, 0.6399], ["O", 0.9895, 0.0008, 0.6431], ["O", 0.4596, 0.2323, 0.8745], ["O", 0.3596, 0.9913, 0.7491], ["O", 0.6576, 0.8293, 0.9645], ["O", 0.0926, 0.0761, 0.8299], ["O", 0.9191, 0.572, 0.7621], ["Si", 0.8426, 0.3571, 0.6553], ["O", 0.5014, 0.9918, 0.9653], ["O", 0.4742, 0.0144, 0.64], ["Si", 0.5556, 0.9457, 0.8296], ["O", 0.6844, 0.3295, 0.9634], ["O", 0.0505, 0.8144, 0.8139], ["O", 0.3623, 0.6882, 0.642], ["Si", 0.4346, 0.0709, 0.7861], ["O", 0.4334, 0.801, 0.7338], ["La", 0.248, 0.1582, 0.7345], ["Si", 0.5129, 0.488, 0.928], ["O", 0.3024, 0.1243, 0.9627], ["O", 0.8773, 0.9797, 0.7774], ["O", 0.9009, 0.2698, 0.7729], ["O", 0.0034, 0.9091, 0.7108], ["Si", 0.1671, 0.9876, 0.8204], ["O", 0.8185, 0.9052, 0.9173], ["O", 0.8408, 0.4179, 0.6871], ["Si", 0.1731, 0.5865, 0.9412], ["O", 0.6925, 0.8444, 0.7272], ["O", 0.4723, 0.5869, 0.7459], ["O", 0.6205, 0.4582, 0.9071], ["O", 0.5427, 0.1591, 0.6918], ["O", 0.0936, 0.9466, 0.922], ["Si", 0.314, 0.3157, 0.6547], ["O", 0.8337, 0.6596, 0.6437], ["O", 0.4876, 0.1823, 0.8179], ["O", 0.8398, 0.6741, 0.9623], ["La", 0.3636, 0.615, 0.87], ["O", 0.1619, 0.8271, 0.6411], ["Si", 0.5067, 0.7624, 0.6623], ["O", 0.3488, 0.3628, 0.9197], ["La", 0.6042, 0.3975, 0.6889], ["O", 0.3159, 0.6549, 0.9633], ["O", 0.181, 0.4643, 0.9196], ["O", 0.1527, 0.7259, 0.7318], ["La", 0.7228, 0.3966, 0.8007], ["O", 0.6613, 0.5624, 0.7797], ["Si", 0.5098, 0.9999, 0.9298], ["Si", 0.9834, 0.0074, 0.9301], ["O", 0.9729, 0.713, 0.8693], ["O", 0.59, 0.1822, 0.7703], ["La", 0.0188, 0.726, 0.6786], ["O", 0.2004, 0.7003, 0.8393], ["O", 0.9891, 0.4903, 0.64], ["O", 0.4885, 0.658, 0.6897], ["O", 0.3572, 0.9845, 0.9196], ["La", 0.6976, 0.0304, 0.7625], ["Si", 0.1324, 0.5585, 0.8165], ["Si", 0.7679, 0.2735, 0.9406], ["O", 0.1741, 0.3231, 0.9656], ["La", 0.878, 0.7874, 0.7588], ["O", 0.0345, 0.5185, 0.9644], ["Si", 0.5625, 0.4092, 0.8714], ["Si", 0.6496, 0.8196, 0.9295], ["O", 0.8364, 0.2039, 0.6437], ["O", 0.5171, 0.7874, 0.8396], ["O", 0.6992, 0.5874, 0.7226], ["O", 0.6436, 0.1505, 0.9197], ["O", 0.3175, 0.8997, 0.6932], ["O", 0.2678, 0.9888, 0.8472]]}, "definitions": "The barrier for holes is the channel's valence edge less the insulator's, and that for electrons is the insulator's conduction edge less the channel's. By our own rule, the glass's valence edge passes over one filled level for every 20 anions, which in oxides usually puts it 0.2 to 0.7 eV under the highest, and with nitrogen can put it further. Its conduction edge passes over up to as many empty levels that are spread over fewer than ten atoms.", "run_times": ["r²SCAN and HSE06 on the channel's crystal (8 atoms): 8 s on 16 vCPUs (Intel Xeon).", "melt, quench and vibrations of the glass with PET-MAD, 6 runs (114 atoms): 1,766 to 1,977 s each on 4 vCPUs (AMD EPYC).", "r²SCAN relaxation of the glass in the DFT code, 6 runs (114 atoms): 134 to 541 s each on 16 vCPUs (AMD EPYC, Intel Xeon).", "levels of the glass in the DFT code, once with HSE06 and twice with dielectric-dependent PBE0, 6 runs (114 atoms): 305 to 503 s each on 16 vCPUs (AMD EPYC, Intel Xeon).", "melt and quench of the insulator on the channel with PET-MAD, 10 runs (277 atoms): 1,100 to 1,581 s each on 16 vCPUs (AMD EPYC).", "r²SCAN relaxation of the stack in the DFT code, 10 runs (373 atoms): 198 to 495 s each on 16 vCPUs (AMD EPYC, Intel Xeon)."]}